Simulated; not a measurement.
{"formula": "TiFeNiGa", "space_group": "F-43m", "property": "altermagnetism and spin splitting", "method": {"name": "r²SCAN", "program": "dft", "known_error": "Its classing of a given order agreed with a second analysis for all 137 antiferromagnets in our tests, so it is as sure as the calculated order and structure."}, "notes": ["The remaining notes are on the crystal's structure and ground state.", "r²SCAN puts the magnetic metals Cr, Fe and Co too low in energy beside many of their compounds, so one that has been made can seem unstable, most of all where that element is among its competing phases.", "r²SCAN can give a metal moments that are too large, or that the real one lacks, and can choose the wrong order."], "values": {"is_altermagnet": false, "largest_spin_moment_within_a_sphere_μB": 1.75}, "structure": {"cell": {"a": 5.849}, "sites": [["Ti", "4a", 0, 0, 0], ["Fe", "4c", 0.25, 0.25, 0.25], ["Ni", "4d", 0.75, 0.75, 0.75], ["Ga", "4b", 0.5, 0.5, 0.5]], "relaxed_in": "r²SCAN", "starting_structure": "a calculated one from the Open Quantum Materials Database"}, "ground_state": {"method": "r²SCAN", "program": "dft", "energy_above_hull_meV_per_atom": 30, "magnetic_order": "antiferromagnetic"}, "notes_on_the_results": {"notes": ["In the calculated order, spins are opposed in 2/3 of the Fe–Fe pairs at 4.14 Å and in none at 5.85 Å. The real crystal's pattern can be another.", "It isn't an altermagnet, since a translation takes one spin's atoms to the other's, which makes the two spins' bands the same at every k-point. None of the orders that were searched is one."]}}